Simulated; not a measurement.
{"formula": "Ba2Au4Ge3As", "space_group": "P-4m2", "property": "Bader charges", "method": {"name": "r²SCAN, with Bader's analysis of the density", "program": "our DFT code", "known_error": "In our tests on over 100 crystals, our DFT code's and VASP's mean charges of an element differed by 0.01 e in the median, and by about 0.3 e at most, in perchlorates, where our DFT code's match a calculation with all the electrons."}, "notes": ["Sites are numbered by element in the order of the structure's list, and are given only where an element's atoms differ by 0.05 e or more.", "A Bader charge is not an oxidation state: in a salt it's usually smaller, and in an alloy it also counts how the atoms share the space.", "Our own script averages the atoms' charges, and gives any maximum of the density on a bond between two like atoms of a non-metal or metalloid to those atoms.", "Electrons between the atoms, as in an electride, count as an atom's unless the density has a maximum there.", "The values leave out spin–orbit coupling."], "structure": {"cell": {"a": 4.676, "c": 10.477}, "sites": [["Ba", "2g", 0, 0.5, 0.2505], ["Au", "1a", 0, 0, 0], ["Au", "1b", 0.5, 0.5, 0], ["Au", "2g", 0, 0.5, 0.6249], ["Ge", "1c", 0.5, 0.5, 0.5], ["Ge", "2g", 0, 0.5, 0.875], ["As", "1d", 0, 0, 0.5]], "relaxed_in": "r²SCAN", "starting_structure": "a calculated one from the Alexandria database"}, "values": {"mean_charges_e": {"Ba": 1.33, "Au": -0.7, "Ge": 0.11, "As": -0.21}, "charges_of_unlike_sites_e": {"Au1": -0.66, "Au2": -0.66, "Au3": -0.74}, "mean_basin_volumes_Å3": {"Ba": 25.1, "Au": 24.8, "Ge": 19.4, "As": 21.3}}, "ground_state": {"method": "r²SCAN", "program": "our DFT code", "energy_above_hull_meV_per_atom": 71, "magnetic_order": "none"}, "run_times": {"this_property": ["Our DFT code, r²SCAN single point with Bader charges (10 atoms, 384 k-points): 72 s on 4 vCPUs (Intel Xeon)."]}}